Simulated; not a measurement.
{"property": "core-level binding energies and their shifts (XPS)", "surface": "bare MgO(100)", "species": "iPrOH (isopropanol), adsorbed whole. Its O is bonded to 1 Mg of the surface. It donates 1 hydrogen bond.", "structure_from": "r²SCAN+rVV10 in our DFT code relaxed it, after a search with a learned potential. It's the lowest structure found in which the adsorbate stays whole, and its reactions, which may lead lower, weren't searched for. In that functional it lies at -0.82 eV from the clean slab and the free adsorbate.", "series": ["Core levels after adsorption of water and the alcohols, ROH, on bare MgO(100), changing the group R", "Core levels after adsorption of iPrOH on bare oxides, changing the oxide"], "slab": "The slab was cut from the bulk crystal, with 3 planes, of which the lowest is held. Its back is bare and relaxed. Here its cell has 48 Mg, 49 O, 3 C and 8 H in all, on 1.41 nm², which makes 0.71 of the added species per nm².", "definition": "A binding energy is the energy that takes one electron out of that atom's core shell, with the other electrons relaxed and the nuclei held, as in the main line of an X-ray photoelectron spectrum (XPS). It counts from the clean face's vacuum level, with the substrate's own lines held where they are on the clean face, as spectra are aligned in practice. A measured spectrum counts from the sample's Fermi level, and so lies several eV lower, so it's the distances between the lines here, the substrate's included, that compare with one. A shift is this line less the other, so that a positive one is a higher binding energy. Its initial-state part is the change in the depth of the shell's Kohn–Sham level without a hole, and its final-state part is the rest, which is negative where the hole is better screened. Satellites, multiplets and vibrations are left out.", "method": "Plane-wave PAW DFT in VASP 6.6.1, in r²SCAN, HSE06 and PBEsol, all on that one structure, with a cutoff of 450 eV, real-space projectors, Gaussian smearing of 0.05 eV, the Γ point, and the Coulomb kernel cut off across the vacuum. The PAW files are Mg_GW, O, C and H. Each energy is the difference of two self-consistent total energies, with and without the hole (ΔSCF). The hole is spherical and has no spin, and the rest of the core is frozen. The runs have no spin. The electron leaves the slab. Our own classical correction turns the thin slab, with a hole in every cell, into a thick solid with one hole. It treats the hole as a charge in a layered dielectric (after Komsa and Pasquarello, Phys. Rev. Lett. 110, 095505, 2013), whose permittivity is the slab's own answer to a field in r²SCAN. With a hole the bands' fillings are held, with few or no empty bands, so VASP's warnings of too few bands and of their order are expected. The energy is minimised until a step gains under 3 meV, or for at most 16 steps (twice, if those still gain over 30), in PBEsol from the ground state's orbitals, and then in each other functional from the last one's. That aims at the state which grows out of the ground state, though where the hole pulls an empty level down, electrons can drift into it. Charges are Bader's, from critic2, and count the hole's own. They're only a rough guide to a shift, since a hole makes its atom's basin swell, and the border between two atoms of one element moves easily. So a species' gain of Bader electrons overstates what the hole draws from the slab, most of all where its atom is bonded to the surface. A bond here is a distance within about 0.4 Å of the sum of two covalent radii.", "scale": "The calculation gives only differences, so each functional is made to match one measured line of each element, which no shift depends on: O 1s at 539.9 eV in H2O gas (as given by Ozaki et al., 2016); C 1s at 290.84 eV in CH4 gas (as given by Wang and Chong, 2025); Mg 2p3/2 at 49.5 eV from the Fermi level in magnesium (as given by the X-Ray Data Booklet), with HSE06 made to match r²SCAN on MgCp2 gas instead. ", "known_errors": "Our lab check was on OH, water and small molecules on oxides, half of them on TiO₂. r²SCAN missed 14 measured shifts between two lines of one element in one sample by 0.30 eV on average, or 11% of their mean size (HSE06 by 0.31 eV and PBEsol by 0.29 eV), and by 1.1 at most, and had the right sign in 14 of the 14 of 0.2 eV or more. It missed 4 distances between lines of unlike elements by 0.34 eV on average, or 0.16% (HSE06 by 0.26 eV and PBEsol by 0.53 eV), and by 0.5 at most. That met our own marks. The scale of Mg is set in a metallic crystal, and carries over to other materials less well. On such scales r²SCAN's binding energies of gases were off from measurements by -0.1 to +0.1 eV for Sn, -1.2 to -0.3 eV for Ti, -1.1 to -0.3 eV for Cr, +0.3 to +0.4 eV for Fe and +0.2 to +0.9 eV for Co (at most 0.3%), and no other element was tested. A distance between such a line and another element's has that error too, and shifts between like compounds should be surer. On the molecules by which we chose the PAW files, r²SCAN's shifts differed on average from those of all-electron PySCF, whose whole core relaxes, by 0.03 eV for O (2%; 8 molecules; 0.05 eV in the final-state part alone), 0.05 eV for C (1%; 10 molecules; 0.03 eV in the final-state part alone) and 0.29 eV for Mg (12%; 4 molecules; 0.07 eV in the final-state part alone). In tests on a few insulators and semiconductors, a line moved by 0.03 eV on average and 0.16 at most with the holes twice as far apart, at the same coverage (21 holes, in PBEsol); by 0.03 eV on average and 0.10 at most with a thicker slab (9 holes, in PBEsol); by 0.01 eV on average and 0.08 at most with a finer k-mesh (15 holes, in PBEsol); by 0.03 eV on average and 0.13 at most with a cutoff of 600 eV and exact projectors (9 holes, in r²SCAN). Between our thin slabs of one compound, the distance of the substrate's own lines from each other varies by up to about 0.4 eV (0.7 in SrTiO₃). No shift of a surface species from a free molecule was checked against measurements, and such a one also has the error of the face's vacuum level. The lines are for this coverage, and include the field of the species in the other cells. In three PBEsol tests outside metals, a quarter of the coverage moved a line by 0.14 to 0.37 eV, or 14 to 27% of the species' change to the vacuum level. A line also depends on its structure: bonds 0.02 Å shorter moved one molecule's Hf 4f by 0.22 eV.", "substrate": {"about": "Its own lines are of a hole on one atom near the clean slab's middle, which is only 2 Å under its outermost atoms, moved by their initial-state shifts to the mean of that element's atoms there.", "binding_energy_eV": {"Mg 2p3/2": {"r²SCAN": 53.14, "HSE06": 53.14, "PBEsol": 53.01}, "O 1s": {"r²SCAN": 533.87, "HSE06": 533.69, "PBEsol": 534.04}}, "electronic_permittivity_in_the_slab's_middle_in_r²SCAN": 3.2, "change_of_the_vacuum_level_from_the_clean_face's_in_r²SCAN_eV": -0.13}, "lines": [{"line": "O 1s", "atom": "O1", "which_is": "O in iPrOH, bonded to H and C, and to Mg of the surface", "atoms_like_it_with_itself": 1, "bond_lengths_ang": {"H": [0.99], "C": [1.44], "surface Mg": [2.18]}, "hydrogen_bonds": ["donated to O, 1.75 Å from the H"], "height_over_the_clean_face's_outermost_heavy_atom_ang": 2.1, "binding_energy_eV": {"r²SCAN": 537.13, "HSE06": 537.1, "PBEsol": 537.15}, "shifts": [{"from": "the substrate's own line", "eV": {"r²SCAN": 3.26, "HSE06": 3.4, "PBEsol": 3.11}, "initial-state_part_in_r²SCAN_eV": 2.46, "final-state_part_in_r²SCAN_eV": 0.8}, {"from": "free iPrOH's O bonded to H and C", "eV": {"r²SCAN": -1.37, "HSE06": -1.39, "PBEsol": -1.41}, "initial-state_part_in_r²SCAN_eV": 0.14, "final-state_part_in_r²SCAN_eV": -1.51}], "in_r²SCAN": {"bader_charge_without_and_with_the_hole_e": [-1.25, -0.81], "species'_gain_of_bader_electrons_with_the_hole": 0.15, "correction_for_the_hole's_images_already_included_eV": 2.23}}, {"line": "C 1s", "atom": "C2", "which_is": "C in iPrOH, bonded to H, O and 2 C", "atoms_like_it_with_itself": 1, "bond_lengths_ang": {"H": [1.1], "O": [1.44], "C": [1.51, 1.52]}, "height_over_the_clean_face's_outermost_heavy_atom_ang": 3.1, "binding_energy_eV": {"r²SCAN": 291.3, "HSE06": 291.36, "PBEsol": 291.29}, "shifts": [{"from": "free iPrOH's C bonded to H, O and 2 C", "eV": {"r²SCAN": -0.95, "HSE06": -0.94, "PBEsol": -1.01}, "initial-state_part_in_r²SCAN_eV": 0.11, "final-state_part_in_r²SCAN_eV": -1.06}], "in_r²SCAN": {"bader_charge_without_and_with_the_hole_e": [0.53, -0.6], "species'_gain_of_bader_electrons_with_the_hole": 0.12, "correction_for_the_hole's_images_already_included_eV": 2.35}}, {"line": "C 1s", "atom": "C3", "which_is": "C in iPrOH, bonded to 3 H and C", "atoms_like_it_with_itself": 2, "bond_lengths_ang": {"H": [1.09, 1.09, 1.09], "C": [1.51]}, "height_over_the_clean_face's_outermost_heavy_atom_ang": 3.6, "binding_energy_eV": {"r²SCAN": 289.82, "HSE06": 289.83, "PBEsol": 289.79}, "shifts": [{"from": "free iPrOH's C bonded to 3 H and C", "eV": {"r²SCAN": -0.74, "HSE06": -0.73, "PBEsol": -0.8}, "initial-state_part_in_r²SCAN_eV": 0.17, "final-state_part_in_r²SCAN_eV": -0.91}], "in_r²SCAN": {"bader_charge_without_and_with_the_hole_e": [-0.01, -1.08], "species'_gain_of_bader_electrons_with_the_hole": 0.08, "range_of_the_like_atoms'_initial-state_shifts_from_this_one_eV": [0.0, 0.07], "correction_for_the_hole's_images_already_included_eV": 2.41}}, {"line": "Mg 2p3/2", "atom": "Mg4", "which_is": "surface Mg bonded to 5 O, and to O of the species", "atoms_like_it_with_itself": 1, "bond_lengths_ang": {"O": [2.07, 2.11, 2.12, 2.17, 2.2], "species O": [2.18]}, "height_over_the_clean_face's_outermost_heavy_atom_ang": 0.1, "binding_energy_eV": {"r²SCAN": 53.68, "HSE06": 53.73, "PBEsol": 53.54}, "shifts": [{"from": "the substrate's own line", "eV": {"r²SCAN": 0.54, "HSE06": 0.59, "PBEsol": 0.53}, "initial-state_part_in_r²SCAN_eV": 0.33, "final-state_part_in_r²SCAN_eV": 0.21}], "in_r²SCAN": {"bader_charge_without_and_with_the_hole_e": [1.68, 2.29], "correction_for_the_hole's_images_already_included_eV": 1.96}}], "agreement_of_the_functionals": {"shifts_whose_sign_they_agree_on": 5, "shifts_whose_sign_they_disagree_on": 0, "their_mean_span": "0.10 eV, or 8% of the shifts' mean size"}, "clean_face's_top_atoms'_binding_energies_in_r²SCAN_eV": ["O bonded to 5 Mg, 0.0 Å deep: 533.71", "Mg bonded to 5 O, 0.0 Å deep: 53.87"], "structure": {"about": "In Å, with z along the outward normal. The atoms with lines are numbered, and the rest of the species and the slab's nearest atoms follow.", "cell_ang": [[11.866, 0.0, 0.0], [0.0, 11.866, 0.0], [0.0, 0.0, 20.0]], "atoms": ["O1 0.00 0.00 0.00", "C2 0.69 -0.87 0.91", "C3 -0.34 -1.81 1.49", "Mg4 -0.43 -0.48 -2.08", "C 1.41 -0.04 1.97", "H -1.08 -1.24 2.06", "H -0.86 -2.34 0.69", "H 0.13 -2.54 2.15", "H 1.43 -1.45 0.34", "H 2.14 0.63 1.51", "H 0.69 0.56 2.53", "H 1.95 -0.69 2.66", "H 0.65 0.57 -0.49", "O 1.13 1.06 -2.10", "O -1.89 -1.95 -2.15", "O -1.88 1.05 -2.18", "O 1.11 -1.94 -2.16", "O -0.38 -0.45 -4.25", "Mg -0.40 2.53 -2.20", "Mg 2.60 -0.46 -2.21", "Mg -3.36 -0.44 -2.19", "Mg -0.39 -3.42 -2.20", "Mg -1.87 -1.93 -4.26", "Mg -1.87 1.03 -4.26", "Mg 1.09 -1.93 -4.26", "Mg 1.09 1.03 -4.26", "Mg 2.59 2.53 -2.19", "Mg 2.58 -3.42 -2.20"]}, "run_times": ["the ground state of a slab in VASP, in PBEsol and then r²SCAN and then HSE06, with its answer to a field (108 atoms): 818 s on 16 vCPUs (AMD EPYC).", "a core hole of a slab in VASP, in PBEsol and then r²SCAN and then HSE06, 4 runs (108 atoms): 292 to 487 s each on 16 vCPUs (AMD EPYC, Intel Xeon)."]}